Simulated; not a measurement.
{"formula": "Y2Ni3GaSi4", "space_group": "P-4m2", "property": "relaxed structure and formation energy", "method": {"name": "r²SCAN", "program": "dft", "known_error": "On alloys and other crystals with few anions or none in our tests, it missed measured formation enthalpies by 0.05 eV per atom and volumes by 1.5% on average. Its competing phases and elements may have used any of our builds. Put on one zero, their energies agreed within 0.13 meV per atom in nine of ten, but about one magnetic run in fifty ended in another state."}, "notes": ["A learned potential took the relaxation's first steps, and DFT finished it. No distortion of lower symmetry was looked for, except any that an order of spins or orbitals brings, so the crystal may be unstable against one.", "The hull is built from a list of measured and predicted phases of these elements, in the same method. Most of those were relaxed by a learned potential and then loosely by DFT, which in a few left the potential's cell as it was.", "In our tests the cohesive energies of 22 transition metals missed by 0.4 eV per atom on average, and a compound carries its elements' errors in proportion.", "The states at the Fermi level are averaged over about 0.1 eV.", "A label such as Ni1 counts that element's sites, in the structure's order.", "Our list of phases has no other structure of this formula, so none was compared."], "values": {"formation_energy_eV_per_atom": -0.791, "energy_above_hull_meV_per_atom": 8, "cohesive_energy_eV_per_atom": 5.16, "band_gap_eV": 0.0, "states_at_fermi_level_per_eV_per_atom": 0.3, "unenhanced_sommerfeld_coefficient_mJ_per_K2_per_mol_of_atoms": 0.72, "density_g_per_cm3": 5.86, "volume_Å3_per_atom": 15.2, "magnetic_order": "none", "dimensions_of_bonding": 3, "is_polar": false, "nearest_neighbours_Å": {"Ni–Si": 2.27, "Ga–Si": 2.44, "Y–Si": 2.99}, "neighbours": {"Y": "8 Si (4 at 2.99 and 4 at 3.07 Å), 6 Ni (4 at 3.02 and 2 at 3.22 Å) and 2 Ga at 3.22 Å", "Ni1": "4 Si at 2.44 Å, 4 Ga at 2.78 Å and 4 Y at 3.22 Å", "Ni2": "5 Si (1 at 2.27 and 4 at 2.30 Å) and 4 Y at 3.02 Å", "Ga": "4 Si at 2.44 Å, 4 Ni at 2.78 Å and 4 Y at 3.22 Å", "Si1 and Si2": "4 Ni at 2.30 Å, 4 Si at 2.78 Å and 4 Y at 3.07 Å", "Si3": "3 Ni (1 at 2.27 and 2 at 2.44 Å), 2 Ga at 2.44 Å and 4 Y at 2.99 Å"}, "shortest_distances_of_other_pairs_Å": {"Ni–Ni": 3.66, "Y–Y": 3.94, "Ga–Ga": 3.94}, "lowest_mixture_of_other_formulas": [{"formula": "YNiSi2", "space_group": "Cmcm", "share_of_atoms": 0.667, "formation_energy_eV_per_atom": -0.872, "structure_is_from": "the Materials Project"}, {"formula": "Ni2Ga3", "space_group": "P-3m1", "share_of_atoms": 0.167, "formation_energy_eV_per_atom": -0.426, "structure_is_from": "the Materials Project"}, {"formula": "YNi2Si2", "space_group": "I4/mmm", "share_of_atoms": 0.167, "formation_energy_eV_per_atom": -0.873, "structure_is_from": "the Materials Project"}], "energy_above_that_mixture_meV_per_atom": 8}, "structure": {"cell": {"a": 3.936, "c": 9.81}, "sites": [["Y", "2g", 0, 0.5, 0.2598], ["Ni", "1a", 0, 0, 0], ["Ni", "2g", 0, 0.5, 0.6213], ["Ga", "1b", 0.5, 0.5, 0], ["Si", "1c", 0.5, 0.5, 0.5], ["Si", "1d", 0, 0, 0.5], ["Si", "2g", 0, 0.5, 0.8525]], "relaxed_in": "r²SCAN", "before_relaxation": {"source": "a calculated one from the Alexandria database", "space_group": "P-4m2", "cell": {"a": 3.959, "c": 9.893}, "sites": [["Y", "2g", 0, 0.5, 0.2589], ["Ni", "1a", 0, 0, 0], ["Ni", "2g", 0, 0.5, 0.6216], ["Ga", "1b", 0.5, 0.5, 0], ["Si", "1c", 0.5, 0.5, 0.5], ["Si", "1d", 0, 0, 0.5], ["Si", "2g", 0, 0.5, 0.8517]]}}, "notes_on_the_results": {"notes": ["The formation energy is relative to hcp Y (ferromagnetic in r²SCAN, unlike the real metal; the moments lower that metal by about 40 meV per Y atom), ferromagnetic fcc Ni, α-Ga and diamond Si.", "No lower state came from starting with parallel spins."]}, "run_times": {"relaxation_and_ground_state": ["The learned potential PET-OMat, first guess at the structure, which DFT may not use (10 atoms): 7 s on 4 vCPUs (Intel Xeon).", "r²SCAN single point, 5 runs (10 atoms): from 11 s (200 k-points, light settings) to 16 s (588 k-points) on 4 vCPUs (AMD EPYC), summing to 70 s.", "r²SCAN relaxation (10 atoms, 256 k-points, 5 steps): 29 s on 4 vCPUs (AMD EPYC).", "r²SCAN single point with band energies (10 atoms, 294 k-points, bands at 156 k-points): 14 s on 16 vCPUs (AMD EPYC).", "Together these used 11 vCPU-minutes."]}}